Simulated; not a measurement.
{"formula": "Ac2AgNiO6", "space_group": "P2_1/c", "property": "orbital make-up of the electronic states", "method": {"name": "r²SCAN+U (U = 2.4 eV on Ni), with Löwdin's projections of the states", "program": "our DFT code", "known_error": "In our tests on eleven compounds of Cr to Ni, VASP's U, which acts on other orbitals than our DFT code's, gave the d states 1 to 9 points more of the valence edge, in one made the lowest empty state another band's, and moved the d states' centre up by up to 0.4 eV and the anion's p down by up to 0.6 in the five where those were compared, while another choice of orbitals often changes a share by 10 to 60% of itself."}, "notes": ["Our DFT code projects the states on free atoms' orbitals, made orthogonal by Löwdin's method, and our own script averages over energy, so counts and shares are approximate.", "A shell's centre is the mean energy of the middle 80% of its filled states, over all its element's atoms, and its marks are the means around their 10% and 90% points. Its count includes its share of the bonds, so a formally empty shell has one too.", "What a shell has below the lowest energy that is counted, as in the 2s bands of N, O and F, is left out, so its count can be short.", "Energies are from the Fermi level, and states are counted down to −12 eV. A shell may have gaps between its marks, so its centre is a mean and needn't be a level. Weight in a distant band can pull a mark far out, and the centre too.", "The U lowers the filled states of the shell that it acts on and raises the empty ones, so these figures depend on its size.", "Densities of states are of both spins, and are converged to about 5%, except beside narrow peaks and in dips. Those at the Fermi level are averaged over about 0.1 eV, so beside a steep edge they take in its tail.", "The rest of the states lies in shells that aren't named, such as most elements' outer s, or in no orbital, as between the atoms. Most metals' empty p shells aren't projected on, so their neighbours' counts and shares take in part of that weight.", "The d shell of Ac is wide enough to take in part of the neighbours' states, so its weight in the filled states and at the Fermi level can be too high.", "The f shell of Ac is empty in the free atom, so its count is mixed in from other states, and its weight in the filled states and at the Fermi level depends much on the projection.", "The values leave out spin–orbit coupling.", "The remaining notes are on the crystal's structure and ground state.", "r²SCAN+U can choose the wrong magnetic order, or give one to a crystal that really has none."], "caution": "The crystal's structure or ground state is in some doubt; see the notes after the results.", "values": {"filled_shells": {"Ag 4d": {"electrons_per_atom": 9.1, "centre_eV": -4.5, "lower_mark_eV": -6.2, "upper_mark_eV": -1.3}, "Ni 3d": {"electrons_per_atom": 8.1, "centre_eV": -3.3, "lower_mark_eV": -5.3, "upper_mark_eV": -1.1}, "Ac 6d": {"electrons_per_atom": 1.0, "centre_eV": -3.09, "lower_mark_eV": -5.4, "upper_mark_eV": -1.3}, "Ac 5f": {"electrons_per_atom": 0.4, "centre_eV": -2.83, "lower_mark_eV": -5.5, "upper_mark_eV": -1.2}, "O 2p": {"electrons_per_atom": 4.8, "centre_eV": -2.68, "lower_mark_eV": -5.5, "upper_mark_eV": -1.0}}, "states_at_the_fermi_level_per_eV_per_atom": 0.15, "mean_states_per_eV_per_atom_in_ranges_from_the_fermi_level": {"−1.5 to 0 eV": 0.75, "−0.3 to 0 eV": 0.2, "0 to 0.3 eV": 0.16, "0 to 1.5 eV": 0.16}, "shares_at_the_fermi_level_percent": {"O 2p": 58, "Ag 4d": 25, "Ni 3d": 10, "Ac 6d": 1, "Ac 5f": 1, "the rest": 6}, "states_at_the_fermi_level_per_eV_per_atom_of_its_element": {"Ag 4d": 0.36, "Ni 3d": 0.14, "Ac 6d": 0.008, "Ac 5f": 0.005, "O 2p": 0.14}}, "structure": {"cell": {"a": 5.812, "b": 5.672, "c": 9.732, "beta": 125.57}, "sites": [["Ag", "2a", 0, 0, 0], ["Ni", "2d", 0.5, 0, 0.5], ["Ac", "4e", 0.2564, 0.0155, 0.7521], ["O", "4e", 0.1887, 0.0055, 0.2558], ["O", "4e", 0.2864, 0.7231, 0.0358], ["O", "4e", 0.318, 0.2451, 0.0356]], "relaxed_in": "r²SCAN+U (U = 2.4 eV on Ni)", "starting_structure": "a calculated one from the Alexandria database"}, "ground_state": {"method": "r²SCAN+U", "program": "our DFT code", "energy_above_hull_meV_per_atom": 76, "magnetic_order": "antiferromagnetic", "kind_of_order_is_decided_in_this_method": false}, "notes_on_the_results": {"notes": ["Within 1.5 eV of the Fermi level the density of states, per eV and atom and averaged over about 0.1 eV, is highest (1.61) at −1.35 eV. It stays above half of that from −2.48 to −0.98 eV, which reaches beyond those 1.5 eV. Within 1.5 eV of the Fermi level it is lowest (0.11) at +1.15 eV.", "The remaining notes are on the crystal's structure and ground state.", "The magnetic order is undecided, since the lowest states are too close to rank with confidence.", "The electrons with a U may settle in several states, and this is the lowest that a search found in this cell.", "The crystal comes out as a metal with its U, which suits insulators: a U favours moments, and an order of charges or orbitals that would open a gap can be missed."]}, "run_times": {"this_property": ["Our DFT code, r²SCAN+U single point with density of states (40 atoms, 108 k-points, 720-point k-mesh for the density of states, spin-polarised): 37 min on 16 vCPUs (Intel Xeon)."]}}